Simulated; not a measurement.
{"formula": "LaHBr2", "space_group": "P6_3/mmc", "property": "Bader charges", "method": {"name": "r²SCAN+rVV10, with Bader's analysis of the density", "program": "our DFT code", "known_error": "In our tests on over 100 crystals, our DFT code's and VASP's mean charges of an element differed by 0.01 e in the median, and by about 0.3 e at most, in perchlorates, where our DFT code's match a calculation with all the electrons."}, "notes": ["A Bader charge is not an oxidation state: in a salt it's usually smaller, and in an alloy it also counts how the atoms share the space.", "Our own script averages the atoms' charges, and gives any maximum of the density on a bond between two like atoms of a non-metal or metalloid to those atoms.", "The remaining notes are on the crystal's structure and ground state.", "The gap of a halide in r²SCAN+rVV10 is typically 25 to 35% too narrow, by our tests."], "structure": {"cell": {"a": 4.096, "c": 13.96}, "sites": [["La", "2b", 0, 0, 0.25], ["H", "2c", "1/3", "2/3", 0.25], ["Br", "4f", "1/3", "2/3", 0.6103]], "relaxed_in": "r²SCAN+rVV10", "starting_structure": "a calculated one from the Materials Project"}, "values": {"mean_charges_e": {"La": 1.92, "H": -0.6, "Br": -0.66}, "mean_basin_volumes_Å3": {"La": 20.1, "H": 8.5, "Br": 36.2}}, "ground_state": {"method": "r²SCAN+rVV10", "program": "our DFT code", "energy_above_hull_meV_per_atom": 0, "magnetic_order": "none"}, "run_times": {"this_property": ["Our DFT code, r²SCAN+rVV10 single point with Bader charges (8 atoms, 243 k-points): 10 s on 4 vCPUs (AMD EPYC)."]}}